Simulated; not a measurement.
{"formula": "Tl3Ac2UTe6", "space_group": "C2/m", "property": "magnetic ordering temperature, exchange couplings and magnons", "method": {"name": "r²SCAN linear response, with a classical Monte Carlo", "program": "The DFT code and UppASD 6.0.2", "known_error": "Our tests had too few crystals with such spins to give its error."}, "notes": ["These values belong to the calculated collinear order, which may well not be the real one, and another order would have others.", "The spins are turned slightly, with all the electrons free to relax, and the energy is mapped on E = −Σ J e·e over pairs of unit vectors, so a positive J favours parallel spins.", "The response is on a k-mesh of 32 points, with 252 empty bands and a smearing of 0.05 eV.", "The Curie–Weiss temperature is much rougher than an ordering temperature, and can have the wrong sign where couplings compete.", "With the same couplings, quantum spins S would have mean-field and Curie–Weiss temperatures (S + 1)/S times as large as these classical ones.", "The remaining notes are on the crystal's structure and ground state.", "A partly filled 5f shell has several states in r²SCAN, and a calculation can end in one that is up to 0.1 eV per atom above the lowest, with another gap and another ranking of the magnetic orders.", "The ground state's moments on uranium are the spins alone, without the orbital moments that spin–orbit coupling brings. The real moments on uranium, and their order, may be quite different, or they may vanish.", "With moments on an open 5f shell, the gap in r²SCAN+rVV10 was typically one to two thirds of HSE06's in our tests, both without spin–orbit coupling, which may narrow them.", "With spin–orbit coupling a gap in r²SCAN+rVV10 is usually too narrow, so it needn't be nearer the real one than the gap without.", "r²SCAN+rVV10 can choose the wrong magnetic order, or give one to a crystal that really has none."], "caution": "Some of these results are doubtful; see the notes after them.", "structure": {"cell": {"a": 8.139, "b": 14.088, "c": 8.492, "beta": 108.62}, "sites": [["Tl", "2a", 0, 0, 0], ["Tl", "4g", 0, 0.3307, 0], ["Ac", "4h", 0, 0.1662, 0.5], ["U", "2d", 0, 0.5, 0.5], ["Te", "4i", 0.2562, 0, 0.7313], ["Te", "8j", 0.2364, 0.3394, 0.7278]], "relaxed_in": "r²SCAN+rVV10", "starting_structure": "a calculated one from the Alexandria database"}, "values": {"neel_temperature_K": null}, "ground_state": {"method": "r²SCAN+rVV10", "program": "dft", "energy_above_hull_meV_per_atom": 21, "magnetic_order": "antiferromagnetic", "kind_of_order_is_decided_in_this_method": false}, "notes_on_the_results": {"notes": ["Because of the f moments of U, none of the figures below is given as a value.", "In this calculation it is an insulator. Its spins are U 3.00 μB, with what they induce around them. Spin–orbit coupling is left out, and the functional describes the f moments of U badly, so what follows may be far from the truth.", "The chief couplings in meV, each with the first atom's number of such neighbours and how their spins lie: U–U −0.04 (6 at 8.14 Å, 67% opposed), −0.07 (2 at 8.49 Å, opposed), −0.07 (2 at 9.71 Å, parallel), +0.05 (4 at 10.78 Å, half opposed).", "All of one atom's couplings add up to: U +0.11 meV. In such a sum each counts as positive where it favours this order. The model fades them out between 7 and 14 Å, and each sum is of the faded ones, though the chief couplings are given whole. Pairs that the crystal's symmetry relates have different couplings in this order, which no Heisenberg model on a rigid lattice would give. The couplings are therefore averaged, and then add up to: U +0.10 meV. In the model, parallel spins lie 0.22 meV per spin above this order, with the structure held.", "Cooled in UppASD, the model ends in another collinear order, 0.14 meV per spin below this order. That gain is 74.4% of the cooled state's energy. In that state the U–U pairs at 8.14 Å that are parallel in this order have a mean cosine of −1.00, and the U–U pairs at 9.71 Å that are parallel in this order have a mean cosine of −1.00. That is for the averaged couplings. With those that were calculated, a small turn lowers this order's energy markedly, so a canted state or another order may lie lower.", "In a classical Monte Carlo (UppASD) the cooled state orders at 1.1 K, against 1.5 K in mean field. That state isn't the collinear order that was calculated. Couplings from small turns may not hold so far from the calculated order, so they suggest only that turning some spins would lower it. The order's stiffness depends on distant couplings, which fade out of the model between 7 and 14 Å, so the Monte Carlo's figure is rough. The Curie–Weiss temperature is −1.3 K for these classical spins.", "In our tests this response put near neighbours' couplings up to about 4 meV too far in favour of the order that it started from. With couplings as weak as these, that can decide whether the order is stable, and raise its temperature and its magnons' energies and speeds.", "The remaining notes are on the crystal's structure and ground state.", "The magnetic order is undecided, since the orders that were compared may have ended in different structures or states.", "The ground state's band edges weren't searched for again with spin–orbit coupling, so its gap with that may be too wide."]}, "run_times": {"this_property": ["r²SCAN single point (24 atoms, 18 k-points, spin-polarised, light settings): 56 s on 16 vCPUs (AMD EPYC).", "r²SCAN single point with exchange couplings (24 atoms, 32 k-points, spin-polarised): 16 min on 32 vCPUs (Intel Xeon).", "UppASD, classical Heisenberg Monte Carlo temperature scan with the model's ground state (2 spins and 20 couplings per cell, supercells of some thousands of spins): 18 s on 16 vCPUs (Intel Xeon).", "Together these used 9.0 vCPU-hours."]}}